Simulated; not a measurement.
{"formula": "PdPtSn2", "space_group": "P2_1/m", "property": "optical response and colour of a metal", "method": {"name": "r²SCAN", "program": "dft", "known_error": "In our tests on 21 metals, its reflectance near 633 nm missed the measured one by 4 percentage points in the median, but by 19 to 28 in copper, TiN and AuAl₂, and in an earlier test by 38 in VN."}, "notes": ["The spectrum is that of independent particles, without local fields or spin–orbit coupling. The free electrons' damping isn't calculated, but taken as 0.1 eV. The transitions between bands are smeared by 0.1 eV, and their lifetimes, which would smooth peaks and dips, are left out.", "A reflectance is a flat surface's at normal incidence, and the colour is that of its mirror reflection in daylight. They and ε are means over polarisations. The film is free-standing and has that mean ε, and the sunlight is AM1.5G. The sphere is far smaller than the wavelength, and a value for a range is a mean over photon energy.", "The lowest plasmon is taken as the first energy at which ε₁ rises through zero with an ε₂ under 2, or under 5 if that zero is sharp. The strongest peak of energy loss can lie far higher. Over 8 eV ε₁ often grazes zero, so the plasmon can be many eV wide, and another zero could have counted. Its energy hasn't been tested against measurement."], "structure": {"cell": {"a": 5.896, "b": 3.956, "c": 7.368, "beta": 115.37}, "sites": [["Pd", "2e", 0.1824, 0.25, 0.0225], ["Pt", "2e", 0.1856, 0.25, 0.5156], ["Sn", "2e", 0.6988, 0.25, 0.6858], ["Sn", "2e", 0.7023, 0.25, 0.1876]], "relaxed_in": "r²SCAN", "starting_structure": "a calculated one from the Alexandria database"}, "values": {"unscreened_plasma_energy_of_free_electrons_eV": 6.26, "least_unscreened_plasma_energy_over_polarisations_eV": 5.63, "polarisation_of_plasmon_and_onset": "in the direction in which the crystal conducts best", "lowest_plasmon_eV": 12.75, "interband_onset_eV": null, "reflectance_percent": {"450 nm": 57, "550 nm": 61, "633 nm": 66, "650 nm": 67}, "permittivity_at_633_nm": {"ε1": -11, "ε2": 17}, "interband_ε2": {"0.5 eV": 83, "0.75 eV": 59, "1 eV": 38, "1.25 eV": 28, "1.5 eV": 24, "2 eV": 16, "3 eV": 12, "5 eV": 8.1}, "plasmonic_quality_−ε1/ε2_at_633_nm": 0.62, "colour_CIELAB": {"L*": 83, "a*": 3, "b*": 4, "C*": 5}, "sunlight_absorbed_by_an_opaque_piece_percent": 30, "daylight_through_a_10_nm_film_percent": 27, "width_of_hyperbolic_range_eV": 0.0, "absorption_of_a_small_sphere_in_water_um2_per_um3": {"400 to 700 nm": 16, "700 to 1350 nm": 3.9}, "mean_interband_ε2_from_800_to_2500_nm": 43}, "ground_state": {"method": "r²SCAN", "program": "dft", "energy_above_hull_meV_per_atom": 116, "magnetic_order": "none"}, "notes_on_the_results": {"notes": ["The free electrons' plasma energy is 6.26 eV (6.7 along b, 6.4 perpendicular to the ab plane and 5.6 along a). The plasmon is given for light polarised in the direction in which the crystal conducts best. With the transitions between bands, the lowest plasmon lies at 12.75 eV, where that polarisation's ε₁ rises through zero and ε₂, with the free electrons' part, is 1.5.", "For light polarised in the direction in which the crystal conducts best, the ε₂ of the transitions between bands is already over 1 at 0.3 eV, the lowest energy that is looked at, so no onset is given. A clear window, in which it stays under 1 just above the plasmon, is looked for only where the plasmon lies under 5 eV.", "At 633 nm, by axis, ε is −18 + 17i at 14° from c, −11 + 16i along b and −2.4 + 18i at 12° from a. Depending on the polarisation, the reflectance runs from 55 to 75%, a contrast of 21 points by the unrounded values.", "The absorption of a small sphere of it in water has no strong, clear peak between 0.5 and 5 eV, but rises to 65 μm² per μm³ by 5 eV. The sphere's plasmon needs ε₁ near −3.5 and a small ε₂.", "From 2.38 eV to 2.73 eV, ε₁ is negative for one polarisation and positive for another. But to count as hyperbolic it has to be larger in size than ε₂ in both, and no such range is 0.05 eV wide. Within that stretch it comes nearest at 2.52 eV, where ε is −9.7 + 12i at 12° from c and 1.5 + 16i at 14° from a."]}, "run_times": {"this_property": ["r²SCAN single point with independent-particle optics (8 atoms, 384 k-points, 132 bands, k·p interpolation between the k-points): 2.5 min on 4 vCPUs (AMD EPYC)."]}}